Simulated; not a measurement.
{"formula": "SrInF5", "space_group": "C2/c", "property": "electric field gradients and quadrupole couplings", "method": {"name": "r²SCAN", "program": "dft", "known_error": "In our tests on 74 crystals, 83 quadrupole couplings of various elements lay typically 10% from the measured ones, and within 25% four times in five, though small ones can be far off."}, "notes": ["The gradients are for atoms at rest. Vzz is the tensor's principal value of largest size. A coupling is the size of eQVzz/h, for the isotope's tabulated quadrupole moment Q (Stone, IAEA, INDC(NDS)-0833, 2021). A site's number counts its element's sites in the structure's order.", "Spin–orbit coupling is left out, which can move the gradients at and beside In. In our tests it moved some heavy elements' by next to nothing, and Bi's in Bi₂Se₃ by over half.", "The remaining notes are on the crystal's structure and ground state.", "The gap of a halide in r²SCAN is typically 25 to 35% too narrow, by our tests."], "caution": "Some of these results are doubtful; see the notes after them.", "values": {"sites": {"Sr": {"Vzz_1e21_V_per_m2": -4.07, "asymmetry": 0.85, "isotope": "87Sr", "quadrupole_coupling_size_MHz": 30.0, "highest_NQR_line_MHz": 4.69}, "In": {"Vzz_1e21_V_per_m2": 10.9, "asymmetry": 0.79, "Vzz_axis": "at 90° to its shortest bond (to F)", "isotope": "115In", "quadrupole_coupling_size_MHz": 203, "highest_NQR_line_MHz": 32.0}, "F1": {"Vzz_1e21_V_per_m2": 8.9, "asymmetry": 0.57}, "F2": {"Vzz_1e21_V_per_m2": 7.05, "asymmetry": 0.5}, "F3": {"Vzz_1e21_V_per_m2": 9.38, "asymmetry": 0.03}}}, "structure": {"cell": {"a": 9.679, "b": 6.948, "c": 8.185, "beta": 115.09}, "sites": [["Sr", "4e", 0, 0.4575, 0.25], ["In", "4a", 0, 0, 0], ["F", "4e", 0, 0.0839, 0.25], ["F", "8f", 0.0089, 0.2977, 0.9716], ["F", "8f", 0.2307, 0.0175, 0.6183]], "relaxed_in": "r²SCAN", "starting_structure": "a calculated one from the Alexandria database"}, "ground_state": {"method": "r²SCAN", "program": "dft", "energy_above_hull_meV_per_atom": 47, "magnetic_order": "none"}, "notes_on_the_results": {"notes": ["By Löwdin's projections, In's p orbital along the axis of Vzz holds 0.30 electrons, and the two across it 0.32 each on average. These counts move charge from anions to cations, so they compare only between sites with like neighbours, and to about 0.03 electron. In our tests an imbalance of under 0.2 electron followed the gradient poorly.", "Where the asymmetry is near 1, Vzz's sign and axis say little."]}, "run_times": {"this_property": ["r²SCAN single point with electric field gradients (14 atoms, 168 k-points): 8 s on 16 vCPUs (AMD EPYC).", "r²SCAN single point (14 atoms, 168 k-points): 9 s on 16 vCPUs (AMD EPYC).", "Together these used 4.5 vCPU-minutes."]}}